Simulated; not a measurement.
{"conductor": "Hf (hcp)", "boundary": "(21-34) twin boundary", "disorientation_deg": 82, "series": ["The resistance of grain boundaries in Hf (hcp): twins by 180° about the boundary's normal", "The resistance of the (21-34) twin boundary in hcp conductors"], "method": "Landauer transmission at zero bias between two semi-infinite perfect crystals, from plane-wave PAW DFT in our DFT code, in r²SCAN, PBEsol, LAK (the meta-GGA of Lebeda, Aschebrock and Kümmel) and PBEsol+SOC (with spin–orbit coupling), all on one structure. The junction's potential comes from a slab of 120 atoms, with about 15 Å or more of each crystal, k-points that span 38 Å or more, a Gaussian smearing of 0.1 eV and no search for lower electronic states. Each crystal's potential comes from a bulk run of its own. The plane waves fade out smoothly around 330 eV in r²SCAN, 300 eV in PBEsol, 570 eV in LAK and 300 eV in PBEsol+SOC. The conductance per area, G, is averaged over the electrons' energies at 300 K, with the atoms at rest, and is summed over 659 inequivalent k-points in r²SCAN, which the program refined. With G₁ and G₂ the perfect crystals' ballistic conductances, the specific resistance is 1/G − (1/G₁ + 1/G₂)/2, a formula that takes the arriving electrons' directions to be randomised. 1 fΩ m² is 10⁻¹⁵ Ω m². In r²SCAN, PBEsol, LAK and PBEsol+SOC we left out the program's second self-consistent run, at 300 K and on refined k-points.", "structure_found_by": "The clean boundary is flat, ordered and at 0 K. 781 trials on interatomic potentials, ranked by the learned potential PET-MAD, proposed its forms. r²SCAN relaxed the best in a periodic bicrystal, whose boundaries are about 13 Å apart, and this is the lowest that ended soundly, or the simplest that ties with it. It was then set between two perfect crystals at r²SCAN's lattice, which were held at the offset of that bicrystal's grains, and r²SCAN relaxed the 19 Å between them again, in a slab with about 7 Å or more of each.", "tests": "On 15 ordered grain boundaries in 11 conductors, 25 Å of each crystal in the slab changed the resistance by at most 0.5%. Relaxing a region about 10 Å thicker around each of those boundaries changed its resistance by at most 2%. As a second code, SIESTA with TBtrans repeated 200 of our smaller ordered boundaries in PBEsol, on the same structures and by the same formula. Of those, 95 had a guest, and 183 were drawn at random. It gave no result on 2 more. Our DFT code's whole resistance differed from SIESTA's by a median 1.3%, and by at most 20%.", "lab_check": "This method missed its lab check. As a share of what measured polycrystals show for each boundary crossed, which is itself uncertain by up to twofold, the median resistance of clean coincidence boundaries was about 90% in Al, 20% in Cu and 20% in Ni. Against less certain measurements it was about 50% in Au and 80% in Mo. Aluminium's coherent twin resisted 9 times as much as in its one measurement, in each of two programs. Earlier studies by this method missed too, as real boundaries in bulk metals resisted more than the calculated ones.", "results": {"r²SCAN": {"specific_resistance_fOhm_m2": 2.08, "conductance_per_fOhm_m2": 0.2537, "perfect_crystal's_ballistic_conductance_per_fOhm_m2": 0.538, "percent_of_channels_reflected": 52.9, "program's_estimate_of_the_k_sum's_error_in_the_conductance_percent": 0.8}, "PBEsol": {"specific_resistance_fOhm_m2": 2.07, "conductance_per_fOhm_m2": 0.2578, "perfect_crystal's_ballistic_conductance_per_fOhm_m2": 0.552, "percent_of_channels_reflected": 53.3, "program's_estimate_of_the_k_sum's_error_in_the_conductance_percent": 0.7}, "LAK": {"specific_resistance_fOhm_m2": 2.08, "conductance_per_fOhm_m2": 0.2511, "perfect_crystal's_ballistic_conductance_per_fOhm_m2": 0.525, "percent_of_channels_reflected": 52.2, "program's_estimate_of_the_k_sum's_error_in_the_conductance_percent": 0.7}, "PBEsol+SOC": {"specific_resistance_fOhm_m2": 2.03, "conductance_per_fOhm_m2": 0.2585, "perfect_crystal's_ballistic_conductance_per_fOhm_m2": 0.543, "percent_of_channels_reflected": 52.4, "program's_estimate_of_the_k_sum's_error_in_the_conductance_percent": 0.8}}, "range_across_methods_as_percent_of_their_mean": 2.8, "resistivity_that_one_such_boundary_across_a_line_every_10_nm_would_add_uOhm_cm": {"r²SCAN": 20.8, "PBEsol": 20.7, "LAK": 20.8, "PBEsol+SOC": 20.3}, "copper_calculated_likewise": {"boundary": "Σ5 (210)[001] symmetric tilt boundary", "specific_resistance_fOhm_m2": {"r²SCAN": 0.142, "PBEsol": 0.14, "LAK": 0.146}, "this_boundary's_over_that": {"r²SCAN": 15, "PBEsol": 15, "LAK": 14}}, "the_boundary": {"about": "In r²SCAN, for the clean boundary in the periodic bicrystal. A bond joins atoms within 3.84 Å. An atom is disturbed if its neighbours lie, as a root mean square, over a tenth of the shortest bond from their places in either grain.", "lattice_constants_A": [3.198, 3.198, 5.047], "energy_J_m2": 0.978, "excess_volume_A3_per_A2": 0.16, "repeat's_area_A2": 55.5, "the_boundary's_plane_is": "a mirror", "disturbed_atoms_per_nm2": 21.6, "net_bonds_missing_per_nm2": 3.6, "shortest_distances_A": {"bicrystal": {"Hf–Hf": 2.76}, "bulk": {"Hf–Hf": 3.13}}}, "its_electrons": {"method": "r²SCAN", "percent_reflected_at_0.15_eV_below_the_Fermi_level_at_it_and_0.15_eV_above": [56, 53, 53]}, "structure": {"repeat_in_the_plane_A": [[7.4939, 0.0, 0.0], [-3.3984, 7.4054, 0.0]], "lower_crystal": {"fills_the_heights_below_A": 3.703, "vectors_A": [[-7.4939, 0.0, 0.0], [3.3984, -7.4054, 0.0], [2.0477, 2.3212, 0.8057]], "atoms_A": [["Hf", 2.563, 6.181, 7.597], ["Hf", 3.58, 3.546, 6.255]]}, "atoms_between_A": [["Hf", 1.533, 3.988, 3.836], ["Hf", -1.535, 4.298, 4.38], ["Hf", 3.576, 6.308, 4.653], ["Hf", 0.514, 6.623, 5.169], ["Hf", 1.532, 1.225, 5.428], ["Hf", 5.958, 1.533, 5.993], ["Hf", 3.567, 3.539, 6.266], ["Hf", 0.526, 3.875, 6.783], ["Hf", -1.854, 5.88, 7.067], ["Hf", 2.548, 6.153, 7.626], ["Hf", 3.563, 0.772, 7.857], ["Hf", 0.527, 1.137, 8.362], ["Hf", 5.637, 3.135, 8.616], ["Hf", 2.512, 3.382, 9.248], ["Hf", 0.109, 5.356, 9.556], ["Hf", 4.638, 5.792, 10.011], ["Hf", 5.67, 0.428, 10.178], ["Hf", 2.513, 0.565, 10.756], ["Hf", 0.068, 2.619, 11.213], ["Hf", 4.657, 3.157, 11.51], ["Hf", 2.215, 5.105, 11.67], ["Hf", 2.345, 2.28, 13.047], ["Hf", 4.712, 0.385, 13.047], ["Hf", -3.192, 7.304, 13.047], ["Hf", -0.727, 5.359, 13.047], ["Hf", 2.215, 5.105, 14.423], ["Hf", 4.657, 3.157, 14.583], ["Hf", 0.068, 2.619, 14.88], ["Hf", 2.513, 0.565, 15.337], ["Hf", 5.67, 0.428, 15.915], ["Hf", 4.638, 5.792, 16.082], ["Hf", 0.109, 5.356, 16.537], ["Hf", 2.512, 3.382, 16.845], ["Hf", 5.637, 3.135, 17.477], ["Hf", 0.527, 1.137, 17.731], ["Hf", 3.563, 0.772, 18.237], ["Hf", 2.548, 6.153, 18.467], ["Hf", -1.854, 5.88, 19.026], ["Hf", 0.526, 3.875, 19.31], ["Hf", 3.567, 3.539, 19.827], ["Hf", 5.958, 1.533, 20.1], ["Hf", 1.532, 1.225, 20.665], ["Hf", 0.514, 6.623, 20.924], ["Hf", 3.576, 6.308, 21.44], ["Hf", -1.535, 4.298, 21.713], ["Hf", 1.533, 3.988, 22.257]], "upper_crystal": {"fills_the_heights_above_A": 22.39, "vectors_A": [[7.4939, 0.0, 0.0], [-3.3984, 7.4054, 0.0], [-2.0477, -2.3212, 0.8057]], "atoms_A": [["Hf", 1.532, 1.225, 20.644], ["Hf", 0.516, 3.859, 19.301]]}}, "run_times": ["r²SCAN relaxation between two leads, in our DFT code (80 atoms): 455 s on 32 vCPUs (Intel Xeon).", "r²SCAN transmission in our DFT code (120 atoms): 123 s on one H100.", "PBEsol transmission in our DFT code (120 atoms): 129 s on one H100.", "LAK transmission in our DFT code (120 atoms): 222 s on one H100.", "PBEsol+SOC transmission in our DFT code (120 atoms): 762 s on one H100."]}